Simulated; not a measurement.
{"step": "BHF2* → BF2* + H*", "face": "Mo(111)", "about": "Part of a network of reactions for the thermal atomic layer deposition of Mo on itself. The slab was cut from the crystal at rev-vdW-DF2's lattice (a = 3.149 Å), and is 9.7 Å thick, with its lowest 50% of atoms held. In rev-vdW-DF2 its surface energy is 8% above that of the lowest face that was tried, (110). In rev-vdW-DF2's tests of this slab with Cl, CO and an adatom, a finer k-mesh than the energies' moved an energy of adsorption by up to 0.03 eV (1.5%), a wider cell (where the site was the same) by 0.010 eV (0.6%), and more held layers by 0.06 eV (3.7%), where the percentages are of those energies' mean size.", "method": "Plane-wave PAW DFT in our DFT code. rev-vdW-DF2 made the structures and vibrations, from starts that learned potentials proposed, and r²SCAN+rVV10, optB88-vdW and RPBE are single points on those structures. optB88-vdW is close kin to rev-vdW-DF2, so their agreement shows little, and RPBE has no dispersion, so it binds large fragments too weakly. A star marks what is adsorbed. Each fragment is alone in its cell on a clean face, where a film that grows is crowded and rough. Energies are electronic, with no zero-point energy unless they say so. The slab is Mo84, with its lowest 42 atoms held, in a cell of 1.20 nm² by 25 Å, with a dipole correction. Its k-mesh is 2×2 shifted for structures and 3×3 shifted for energies, which are extrapolated from a Gaussian smearing of 0.2 eV. Each energy had a search for lower electronic states. rev-vdW-DF2's also tested for a magnet, and the other methods have spin only where it found one. Wavenumbers are with the slab held still, so by the reduced mass the stretch of a bond to one of its atoms is too low, by up to about half where that atom is much the lighter. Reactants and products are each at their lowest found, and apart, from runs that aren't among those timed here. Free molecules and solids were relaxed in rev-vdW-DF2 too, in cells and meshes of their own, and each method has one cutoff for them and the slab. Atoms count as bonded within 1.22 times the sum of their covalent radii plus 0.1 Å, and hollows of different stacking aren't told apart.", "search": "The learned potential PET-MAD began 18 scans and 40 guesses with the bonds half made, and refined the lowest, which it also tried at 24 other places. Another learned potential climbed from 32 copies of the lowest tops. DFT tried 2 of the lowest paths, and a lower one may exist. Moves between sites and conformers are taken to be faster than the step. One calculator jumped between all these structures, which is the likely cause of any warning on its trajectory's energy.", "known_errors": ["Against 15 barriers of small molecules on Ru, Rh, Ir and NiAl, derived from measurements (three are those of functionals that match molecular beams, one of them RPBE), the mean absolute error was 0.41 eV (46% of the mean size) in rev-vdW-DF2, 0.50 (55%) in r²SCAN+rVV10, 0.35 (39%) in optB88-vdW and 0.16 (18%) in RPBE. On average rev-vdW-DF2 put the 7 from the gas 0.56 eV (77%) too low, the 5 splittings on the surface 0.29 eV (31%) too low and the 3 recombinations 0.28 eV (22%) too high. In rev-vdW-DF2, 29 differences between them of over 0.2 eV (0.87 on average) were 58% off, and 86% had the right sign. So rev-vdW-DF2 missed our pass mark (0.2 eV and 25%, with differences under 50% off and 85% right in sign). RPBE met it. Trends between faces are barely tested. No measured case had a halogen, a precursor or a large ligand, or was on Mo or a silicide.", "A random 162 steps were searched again on PET-MAD alone, about three times as hard and from another seed. In rev-vdW-DF2 its top was over 0.1 eV lower (about 14% of a typical barrier) in 24, and that much higher in 11. Only 10 of the lower ones were converged saddles that lead to the products, and those were at most 0.5 eV lower.", "As a test of the program alone, VASP made r²SCAN+rVV10 single points on the same structures for 1099 steps of smaller fragments without spin. Its barriers differed from our DFT code's by a mean 0.004 eV (0.6% of their mean size), and by at most 0.03."], "outcome": "In DFT a rough band between a minimum of the reactants and one of the products showed no saddle above both, so the top is the highest minimum on it.", "top_above_the_reactants_eV": {"rev-vdW-DF2": 0.12, "r²SCAN+rVV10": 0.06, "optB88-vdW": 0.18, "RPBE": 0.15, "range": "0.12 eV, 94% of their mean size (0.12 eV without RPBE)"}, "top_above_the_free_molecule_eV": {"rev-vdW-DF2": -1.06, "r²SCAN+rVV10": -1.39, "optB88-vdW": -1.01, "RPBE": -0.45, "range": "0.94 eV, 96% of their mean size (0.38 eV without RPBE)", "signs": "agree"}, "reaction_energy_eV": {"rev-vdW-DF2": -0.09, "r²SCAN+rVV10": -0.18, "optB88-vdW": -0.06, "RPBE": -0.12, "range": "0.12 eV, 107% of their mean size (0.12 eV without RPBE)", "signs": "agree"}, "rates": {"about": "By transition-state theory, at kT/h over the highest in free energy of the top and the two sides, with no tunnelling, diffusion or count of equivalent paths. Where two fragments meet, a constant is per site, and is to be multiplied by both coverages. The adsorbate's atoms vibrate harmonically on a rigid slab, with imaginary modes and those under 50 cm⁻¹ raised to that, which understates the entropy of what is loosely bound.", "°C": [200, 300, 400], "forward": {"rev-vdW-DF2_zero_point_change_to_the_top_eV": -0.06, "rev-vdW-DF2_prefactor_over_the_top_at_300_°C_per_s": "3.1e+13", "log10_rate_constant_per_s": {"rev-vdW-DF2": [12.7, 13.0, 13.1], "r²SCAN+rVV10": [13.0, 13.1, 13.1], "optB88-vdW": [12.1, 12.4, 12.7], "RPBE": [12.4, 12.7, 12.9], "range": [0.9, 0.7, 0.4], "range_without_RPBE": [0.9, 0.7, 0.4]}}, "backward": {"rev-vdW-DF2_zero_point_change_to_the_top_eV": 0.01, "rev-vdW-DF2_prefactor_over_the_top_at_300_°C_per_s": "7.6e+12", "log10_rate_constant_per_s": {"rev-vdW-DF2": [10.5, 11.0, 11.3], "r²SCAN+rVV10": [9.8, 10.3, 10.6], "optB88-vdW": [10.2, 10.8, 11.1], "RPBE": [9.9, 10.4, 10.9], "range": [0.7, 0.7, 0.7], "range_without_RPBE": [0.7, 0.7, 0.7]}}, "from_the_gas": {"about": "Of an ideal gas that is trapped at every collision, and then either leaves or takes this step, on 15 sites a nm².", "collisions_per_site_and_s_at_10_Pa": [11000.0, 10000.0, 9600.0], "log10_chance_per_collision": {"rev-vdW-DF2": [0.0, 0.0, 0.0], "r²SCAN+rVV10": [0.0, 0.0, 0.0], "optB88-vdW": [0.0, 0.0, 0.0], "RPBE": [0.0, 0.0, -0.1], "range": [0.0, 0.0, 0.1], "range_without_RPBE": [0.0, 0.0, 0.0]}}}, "in_rev-vdW-DF2": {"apart": {"BHF2*": "F to 1 Mo (×2); B to 2 Mo; H to 1 Mo", "BF2*": "F to 1 Mo (×2); B to 3 Mo", "H*": "H to 2 Mo"}, "along_the_path": {"before": {"eV_against_the_top_on_the_structures_mesh": 0.0, "parting_B2–H3_Å": 1.53, "bonded": "F to 1 Mo (×2); B to 3 Mo; H to 1 Mo"}, "top": {"eV_against_the_top_on_the_structures_mesh": 0.0, "parting_B2–H3_Å": 1.97, "bonded": "F to 1 Mo (×2); B to 3 Mo; H to 2 Mo"}, "after": {"eV_against_the_top_on_the_structures_mesh": 0.0, "parting_B2–H3_Å": 1.97, "bonded": "F to 1 Mo (×2); B to 3 Mo; H to 2 Mo"}}, "at_the_top": {"bonds_to_the_slab_Å": {"F1–Mo(s)": [2.37], "B2–Mo(s)": [2.2, 2.68, 2.68], "H3–Mo(s)": [1.84, 1.99], "F4–Mo(s)": [2.38]}, "own_bonds_Å": {"F1–B2": 1.4, "B2–F4": 1.4}, "bader_charge_e": -0.9, "bader_charges_e": {"F1": -0.85, "B2": 1.17, "H3": -0.37, "F4": -0.85}, "work_function_eV": {"clean": 4.27, "with_it": 4.37}, "d_band_centre_of_the_bonded_atoms_when_clean_eV": -0.12, "largest_move_of_a_slab_atom_Å": 0.16, "wavenumbers_cm-1": "56 72 144 209 252 388 402 528 823 952 987 1384", "structure_Å": "F1 0.00 0.00 2.10; B2 -0.48 -1.06 1.33; H3 -2.39 -0.72 1.03; F4 -0.43 -2.21 2.11; Mo(s) 0.26 1.19 0.07; Mo(s) -1.53 -0.85 -0.60; Mo(s) -0.63 -3.42 0.07; Mo(s) -4.08 -0.37 0.04"}}, "notes": ["Another path has a saddle in rev-vdW-DF2, at +0.26 eV from this top.", "No barrier was sought between the gas and its adsorbed state."], "run_times": ["a search for a fragment's poses with the learned potential PET-MAD (88 atoms): 379 s on 16 vCPUs (AMD EPYC).", "a search for a step's saddles with the learned potential PET-MAD (88 atoms): 614 s on 16 vCPUs (AMD EPYC).", "rev-vdW-DF2 search for a saddle and its ends in our DFT code, with the learned potential PET-MAD choosing the steps, 2 runs (88 atoms): 1,840 to 2,327 s each on 16 vCPUs (Intel Xeon).", "rev-vdW-DF2 relaxation of a slab in our DFT code (84 atoms): 71 s on 16 vCPUs (Intel Xeon).", "rev-vdW-DF2 single point on a slab in our DFT code, with a search for lower electronic states, 3 runs (84 to 88 atoms): 55 to 929 s each on 16 vCPUs (AMD EPYC, Intel Xeon).", "r²SCAN+rVV10 single point on a slab in our DFT code, with a search for lower electronic states, 2 runs (84 to 88 atoms): 183 to 473 s each on 16 vCPUs (AMD EPYC, Intel Xeon).", "optB88-vdW single point on a slab in our DFT code, with a search for lower electronic states, 2 runs (84 to 88 atoms): 81 to 147 s each on 16 vCPUs (Intel Xeon).", "RPBE single point on a slab in our DFT code, with a search for lower electronic states, 2 runs (84 to 88 atoms): 82 to 168 s each on 16 vCPUs (AMD EPYC, Intel Xeon).", "searches for saddles and their ends with a learned potential, and not DFT (88 atoms): 24 s on one shared H100.", "rev-vdW-DF2 force constants of an adsorbate by finite differences in our DFT code (88 atoms): 541 s on 16 vCPUs (AMD EPYC)."]}